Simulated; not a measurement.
{"what": "Modifying a surface, as before an etch: added HF, on hydroxylated wurtzite ZnO(0001), with 5.6 bridging OH per nm²", "coverage": "2 HF molecules in the cell, which is 1.8 per nm², or 1/6 for each (1×1) cell of the unreconstructed face", "series": "The coverage changes, through 1, 2, 4, 6 and 8 in the cell.", "method": "Plane-wave PAW DFT in our DFT code, with a smooth cutoff centred on 570 eV, a Γ-centred 2×2 mesh, a dipole correction, and Gaussian smearing of 0.02 eV, extrapolated to zero. Slabs and gases were relaxed in r²SCAN+rVV10. RPBE, rev-vdW-DF2 and HSE06 are single points on the r²SCAN+rVV10 structures and lattice, and of those only rev-vdW-DF2 has dispersion. The cell keeps the untreated lattice, so a modified layer can be strained. Energies have no zero-point, thermal or spin–orbit terms, and none is a barrier. Each slab's energy had a search for lower electronic states, spin-polarised ones included (a lighter one in HSE06). Each gas is the lowest of a few shapes, in each functional's own lowest spin, which needn't be the measured ground state.", "starting_surface": "Zn₄₈H₁₂O₅₄, over 108.1 Å². The slab was cut from the bulk crystal, with 4 bilayers, of which the lowest 2 are held. It has one OH for every two top Zn, at places that were sought with the learned potential PET-MAD and ranked in r²SCAN+rVV10. Its back has H on half of the O, which fills its bands. The slab is undoped, so the field of the crystal's spontaneous polarisation isn't screened by carriers.", "search": "Basin hopping with short anneals, on the learned potentials PET-MAD-XS and PET-MAD-S (1.6), which have no spin, tried 4,609 structures, with the added atoms on the surface, in its bonds and beneath it. From the lowest, 200 more were tried on another learned potential. The lowest structures with other added elements were also tried here, first on a learned potential. The surface's own atoms could move, but none was added or lost. A structure didn't count if a molecule had come off (but for a hydride that hydrogen bonds hold), if two like added atoms had bonded, if one lay among the held atoms, or if it stood over 6 Å above the starting top. DFT calculated 19 of them and relaxed 17, with PET-MAD-S choosing the optimiser's steps. The lowest in this cell needn't be the real surface's form, nor one that it can reach.", "known_errors": "This surface's values haven't been checked against measurements. On elemental metals, r²SCAN+rVV10 overbound 14 measured adatoms by a mean 12% of their bonds (0.41 eV), and RPBE erred by 5%. Against nine measured enthalpies of reactions among main-group gases, the bare electronic energies were off by a mean 2% (0.16 eV) in r²SCAN+rVV10, 8% in RPBE, 5% in rev-vdW-DF2 and 2% in HSE06. Against four of tungsten's fluorides, which also lack spin–orbit coupling, r²SCAN+rVV10 overbound by a mean 7% (0.9 eV). Removal energies haven't been checked against measurements, and aren't etch rates. They can jump by several eV between coverages, with how well the hole heals. Of about 1,600 whose remaining atoms another calculation also reached, a fifth were over 10% lower with the rest in its lowest known form. RPBE's removal energies can be far below the others'. In one test each on Si, TiN and HfO₂, relaxing the slabs in RPBE at its own volume raised them by 1, 5 and 19% (up to 0.65 eV), which closed under a fifth of that difference. A second search, twice as hard and from another seed, ended over 0.05 eV a cell above or below the first in 3 of 78 plain overlayers, and in 33 of 76 rebuilt layers. Those 33 differed by a median 3% of the mean reaction energy (0.04 eV), and four by over 10%. On the same structures and one k-point, VASP differed from our DFT code by a mean 0.7% in both 173 reaction energies (0.01 eV) and 100 removal energies (0.03 eV). Lower structures can still have been missed. A rebuilt layer's shift of levels depends on the structure that its search ended in, which all the methods share. In 76 such layers a second search moved it by a mean 22% (0.24 eV) in r²SCAN+rVV10, and by up to 2 eV, with a change of sign. It moved 78 plain overlayers' shifts by a mean 4%, and seven of those by 0.05 to 0.5 eV.", "lowest_structure_in_r²SCAN+rVV10": "Back bonds broken in the cell: 6 (6 of them to the starting surface's bridging OH, NHₓ or F). Added atoms that lie beneath a neighbour, other than H on N, O or a halogen: 0. Still whole: 0 of the 2 HF. New bonds among the surface's own atoms: 2 Zn–O. Formed, and still on the surface: 2 H₂O (2 bonded to an atom of the surface).", "reaction_energies_eV (negative is downhill)": [{"reaction": "HF(g) → HF(surface, split or whole)", "mean_from_the_starting_surface": {"r²SCAN+rVV10": -1.81, "RPBE": -1.33, "rev-vdW-DF2": -1.64, "HSE06": -1.64}, "methods_on_its_sign": "they agree", "mean_from_1_to_2_in_the_cell": {"r²SCAN+rVV10": -1.83, "RPBE": -1.29, "rev-vdW-DF2": -1.65, "HSE06": -1.62}}], "taking_off_an_atom": {"about": "The energy to take one atom of the surface into the gas, alone or with ligands from within 5 Å. PET-MAD-S ranked up to 12 unlike atoms that have enough within that reach, mostly with only their own and the nearest others, and DFT relaxed what the easiest of those left behind. That had no further search, so each value is an upper bound on its reaction's energy in this cell. A lone atom was taken from a modified site. Bonds and moves are net changes, since a like atom can drop into the hole. Only these products were tried.", "from_this_surface": [{"leaves_as": "ZnF₂(g)", "its_unpaired_electrons_in_r²SCAN+rVV10": 0, "energy_eV": {"r²SCAN+rVV10": 5.02, "RPBE": 3.08, "rev-vdW-DF2": 4.24, "HSE06": 4.21}, "methods_on_the_sign": "they agree", "bonds_cut": {"Zn–O": 4, "Zn–F": 2}, "net_bonds_gained_by_the_rest": {"Zn–O": -4}, "its_ligands": "It had none of its 2 ligands, and took 2 from other atoms.", "atoms_tried": 3, "largest_move_of_the_rest_Å": 1.99}, {"leaves_as": "H₂O(g)", "its_unpaired_electrons_in_r²SCAN+rVV10": 0, "energy_eV": {"r²SCAN+rVV10": 1.4, "RPBE": 0.68, "rev-vdW-DF2": 1.2, "HSE06": 1.07}, "methods_on_the_sign": "they agree", "bonds_cut": {"Zn–O": 1}, "its_ligands": "It had 2 of its 2 ligands already.", "atoms_tried": 9, "largest_move_of_the_rest_Å": 0.36}]}, "the_modified_layer": {"about": "All in r²SCAN+rVV10, as means over each group. For the surface's own atoms, two numbers are the values before and after the modification. Bonds are judged by distance. A back bond joins two of the starting surface's atoms, other than H and terminal groups, and counts as broken once it's 25% longer or another atom has gone into it. ICOHP (more negative for a stronger covalent bond, and not a bond energy) and the bond order ICOBI come from our DFT code's own, still provisional projection, and compare only between bonds of the same elements. Bader's charges are left out where their basins are in doubt. Löwdin's depend on the projection, and show only trends.", "added_atoms": [{"atoms": "2 F, bonded to 1 Zn", "height_over_those_Å": 1.86, "Bader_charge_e": -0.8, "Löwdin_charge_e": -0.69, "F–Zn": {"length_Å": 1.964, "ICOHP_eV": -1.61, "ICOBI": 0.18}}, {"atoms": "2 H, bonded to 1 O", "height_over_those_Å": 0.17, "Bader_charge_e": 0.64, "Löwdin_charge_e": 0.41, "H–O": {"length_Å": 0.988, "ICOHP_eV": -9.09, "ICOBI": 0.72}}], "lowest_and_highest_added_atom_over_the_starting_top_Å": [-0.37, -0.14], "mean_distance_to_the_nearest_like_added_atom_Å": {"F": 4.2, "H": 2.64}, "the_surface's_atoms": [{"atoms": "2 O, bonded to 1 H of the added atoms", "rise_Å": 0.64, "Bader_charge_e": [-1.25, -1.26], "change_of_Löwdin_charge_e": 0.23, "back_bonds_an_atom": {"before": 3.0, "kept": 1.0, "broken": 2.0}, "kept_back_bonds": {"to": "Zn", "length_Å": [2.147, 2.048], "ICOHP_eV": [-1.41, -1.6], "ICOBI": [0.189, 0.193]}}, {"atoms": "2 Zn, bonded to 1 F of the added atoms", "rise_Å": 0.0, "Bader_charge_e": [1.31, 1.33], "change_of_Löwdin_charge_e": 0.03, "back_bonds_an_atom": {"before": 4.5, "kept": 3.0, "broken": 1.5}, "kept_back_bonds": {"to": "O", "length_Å": [1.986, 1.969], "ICOHP_eV": [-1.95, -2.04], "ICOBI": [0.254, 0.263]}}], "broken_back_bonds_in_the_cell": 6}, "levels_eV": {"about": "The edges are the highest filled and lowest empty levels on the mesh, from the vacuum over the top face. The whole slab's are often states of its untreated back, so the upper half's take only levels with a third or more of their weight above about the starting slab's middle, and can jump by 1 eV or more as a level crosses that share. They are a thin slab's, which may be surface states, and aren't the bulk's ionisation energy or electron affinity.", "edges": {"r²SCAN+rVV10": {"before": {"whole_slab": [-4.23, -2.66], "upper_half": [-4.23, -2.66]}, "after": {"whole_slab": [-5.42, -3.78], "upper_half": [-5.42, -3.78]}}, "HSE06": {"before": {"whole_slab": [-5.0, -2.15], "upper_half": [-5.0, -2.15]}, "after": {"whole_slab": [-6.27, -3.33], "upper_half": [-6.27, -3.33]}}}, "rise_of_the_vacuum_level_over_the_held_atoms'_potential": {"r²SCAN+rVV10": 1.19, "RPBE": 1.14, "rev-vdW-DF2": 1.13, "HSE06": 1.27}}, "other_structures": {"others_that_r²SCAN+rVV10_relaxed_to_within_0.01_to_0.2_eV_a_cell": 6, "some_with_other_sites_or_bonds (which needn't be the next lowest)": [{"r²SCAN+rVV10_energy_above_this_one_eV_a_cell": 0.09, "added_atoms": "2 F bonded to 3 Zn; 2 H bonded to 1 O. Broken bonds of the surface's own: 8."}]}, "structure": {"about": "Relaxed in r²SCAN+rVV10, in Cartesian Å, and without its 78 deepest atoms.", "cell": [[11.174, 0.0, 0.0], [-5.587, 9.677, 0.0], [0.0, 0.0, 31.0]], "added": ["H 3.75 4.14 13.52", "H 6.36 3.79 13.50", "F 6.09 2.15 13.31", "F 4.02 5.80 13.28"], "others": ["H 5.29 9.63 13.66", "H 0.00 6.58 13.66", "H -2.73 8.31 13.64", "H -0.41 3.20 13.63", "H 5.58 5.18 13.52", "H 4.54 2.76 13.51", "O 3.66 3.17 13.34", "O 6.45 4.77 13.34", "O 5.38 9.66 12.70", "O -0.06 6.52 12.70", "O -2.80 8.23 12.69", "O -0.30 3.22 12.68", "Zn -4.67 8.22 11.58", "Zn 0.64 4.84 11.57", "Zn -1.91 6.64 11.55", "Zn 0.63 1.66 11.54", "Zn 6.44 1.56 11.47", "Zn 3.72 6.29 11.40", "Zn 3.79 9.56 11.39", "Zn 0.83 7.86 11.38", "Zn -2.04 9.59 11.33", "Zn -1.85 3.25 11.32", "Zn 3.57 3.14 11.30", "Zn 6.50 4.84 11.29", "O 1.83 9.55 11.04", "O 7.36 6.52 10.86", "O 7.42 3.16 10.86", "O 1.70 3.25 10.86", "O 4.57 1.51 10.83", "O 1.87 6.30 10.81", "O 4.63 7.90 10.78", "O 1.71 0.18 10.74", "O 4.64 4.68 10.71", "O -1.16 4.96 10.71", "O -0.95 8.13 10.63", "O 10.02 1.56 10.63"]}, "run_times": ["r²SCAN+rVV10 relaxation of the starting surface in our DFT code, with other functionals' single points (114 atoms): 723 s on 16 vCPUs (AMD EPYC).", "r²SCAN+rVV10 relaxations of a gas in our DFT code, with other functionals' single points, 3 runs (2 to 3 atoms): 800 to 1,851 s each on 8 vCPUs (AMD EPYC, Intel Xeon).", "r²SCAN+rVV10 relaxations with the treatment undone, in our DFT code (114 atoms): 137 s on 16 vCPUs (AMD EPYC).", "HSE06 single points in our DFT code, from r²SCAN+rVV10's states, 2 runs (114 to 118 atoms): 49 to 77 s each on one H200.", "basin hopping on the learned potentials PET-MAD-XS and PET-MAD-S (1.6), 2 runs (118 atoms): 1,152 to 1,783 s each on 16 vCPUs (AMD EPYC, Intel Xeon).", "random changes to structures, with no calculation: 6 s on 4 vCPUs (AMD EPYC).", "relaxations with a learned potential, and not DFT, 2 runs (118 atoms): 2 to 44 s each on one shared H100.", "r²SCAN+rVV10 relaxations of a coverage's candidates in our DFT code, with other functionals' single points (118 atoms): 2,720 s on 16 vCPUs (Intel Xeon).", "r²SCAN+rVV10 relaxations of the surfaces that products leave behind, in our DFT code, with other functionals' single points (115 atoms): 1,444 s on 16 vCPUs (AMD EPYC)."]}